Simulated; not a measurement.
{"formula": "MgGa2TeSe3", "space_group": "P1", "property": "surface energy and band edges", "of": {"face": "(0 0 1)", "terminations": ["half a plane of Te, with Se at 0.10 Å beneath it as cut", "half a plane of Te, with Ga at 1.23 Å beneath it as cut"]}, "method": {"name": "r²SCAN+rVV10 on a slab, with HSE06 for the band edges that are marked so", "program": "dft", "known_error": "We haven't tested such a face's values against measurement."}, "notes": ["The surface stress is rough: in our test on one face of a metal, it went from 0.8 to 1.9 N/m with the mesh and the thickness.", "The cut leaves half of one plane on each side, and a face that ends in a whole plane can have very different values.", "The cut breaks 2.9 Ga–Se (2.42 Å), 2.9 Ga–Te (2.60 Å) and 1.5 Mg–Te (2.79 Å) bonds per nm², for the two new faces together.", "The slab's two sides differ, so its energy and stress are their means, and any pair of numbers is in the order of the terminations.", "The slab is bare and stoichiometric. A learned potential (PET-OMat) chose its cut and starting positions, from which r²SCAN+rVV10 relaxed it, with its middle held. A reconstruction may have been missed.", "The remaining notes are on the crystal's structure and ground state.", "The gap in r²SCAN+rVV10 is typically 20 to 30% too narrow, by our tests.", "With spin–orbit coupling a gap in r²SCAN+rVV10 is usually too narrow, so it needn't be nearer the real one than the gap without."], "caution": "Some of these results are doubtful; see the notes after them.", "values": {"mean_surface_energy_J_per_m2": 0.86, "ionisation_energy_eV": null, "electron_affinity_eV": null, "mean_tensile_surface_stress_averaged_over_directions_N_per_m": 0.5, "outer_atoms_move_out_from_slab_middle_A": [{"Te": 0.15}, {"Te": 0.61}]}, "structure": {"cell": {"a": 5.793, "b": 5.902, "c": 6.788, "alpha": 114.2, "beta": 114.46, "gamma": 91.08}, "sites": [["Mg", "1a", 0, 0, 0], ["Ga", "1a", 0.2162, 0.741, 0.4792], ["Ga", "1a", 0.4719, 0.5121, 0.9875], ["Te", "1a", 0.5948, 0.1405, 0.7038], ["Se", "1a", 0.0963, 0.6036, 0.7213], ["Se", "1a", 0.3761, 0.402, 0.2564], ["Se", "1a", 0.8447, 0.8723, 0.2533]], "relaxed_in": "r²SCAN+rVV10", "starting_structure": "a calculated one from the Open Quantum Materials Database", "slab": {"atoms": 56, "thickness_A": 22.0, "surface_cell": {"a": 5.9, "b": 11.59, "gamma": 88.9}}}, "ground_state": {"method": "r²SCAN+rVV10", "program": "dft", "energy_above_hull_meV_per_atom": 23, "magnetic_order": "none"}, "notes_on_the_results": {"notes": ["Once relaxed, the slab seems to have an electric field inside, which tilts its levels from one face to the other. So its levels are unreliable, and aren't given as values.", "Relaxing moves Ga atoms by up to 2.3 Å, so the values are of a face that has rearranged, and may no longer end as it was cut.", "The slab has no gap, because its faces have states of their own or charge passes between them. Moments or a larger reconstruction could open a gap and lower the energy.", "The values leave out spin–orbit coupling, which takes the crystal's gap from 2.22 to 2.10 eV, and can move both band edges.", "Another cut of this face gives 0.77 J/m², as the mean of its two sides.", "Another cut of this face, which the learned potential puts about as low or lower, wasn't calculated to the end or failed a check."]}, "run_times": {"this_property": ["The learned potential PET-OMat, first guess at the structure, which DFT may not use (7 atoms): 9 s on 4 vCPUs (AMD EPYC).", "The learned potential PET-OMat, screening and relaxations of candidate slabs, 6 runs (at most 128 atoms): from 42 s (1 face) to 2.6 min (12 faces) on 16 vCPUs, summing to 8.6 min.", "r²SCAN+rVV10 single point, 40 runs: from 8 s (14 atoms, 40 k-points) to 6.3 min (56 atoms, 50 k-points, cell with vacuum) on 16 vCPUs, summing to 63 min.", "r²SCAN+rVV10 single point, 5 runs (7 atoms): from 15 s to 16 s (both of those: 60 k-points) on 4 vCPUs (Intel Xeon), summing to 76 s.", "r²SCAN+rVV10 relaxation in a fixed cell, 5 runs (cell with vacuum): from 37 s (42 atoms, 6 k-points, 8 steps) to 17 min (56 atoms, 28 k-points, 20 steps) on 16 vCPUs, summing to 28 min.", "r²SCAN+rVV10 single point with band energies (56 atoms, 15 k-points, bands at 22 k-points, cell with vacuum): 3.1 min on 16 vCPUs (Intel Xeon).", "r²SCAN+rVV10 single point with band energies, 2 runs (7 atoms, bands at 1 k-point): 11 s (45 k-points) and 18 s (4×4×4 k-mesh) on 4 vCPUs (Intel Xeon).", "HSE06 single point with band energies (7 atoms, 4×4×4 k-mesh, bands at 1 k-point): 34 s on 16 vCPUs (AMD EPYC).", "HSE06 single point, 2 runs (42 atoms, cell with vacuum): 93 s (6 k-points) and 12 min (8 k-points) on 16 vCPUs.", "Together these used 31 vCPU-hours.", "These runs were for 12 cuts of its faces together."]}}